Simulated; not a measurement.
{"formula": "Pd6Cu5Ga", "space_group": "Cmmm", "property": "optical response and colour of a metal", "method": {"name": "r²SCAN", "program": "dft", "known_error": "In our tests on 21 metals, its reflectance near 633 nm missed the measured one by 4 percentage points in the median, but by 19 to 28 in copper, TiN and AuAl₂, and in an earlier test by 38 in VN."}, "notes": ["The spectrum is that of independent particles, without local fields or spin–orbit coupling. The free electrons' damping isn't calculated, but taken as 0.1 eV. The transitions between bands are smeared by 0.1 eV, and their lifetimes, which would smooth peaks and dips, are left out.", "A reflectance is a flat surface's at normal incidence, and the colour is that of its mirror reflection in daylight. They and ε are means over polarisations. The film is free-standing and has that mean ε, and the sunlight is AM1.5G. The sphere is far smaller than the wavelength, and a value for a range is a mean over photon energy.", "r²SCAN puts the filled d bands of Cu too high, so any transitions from them begin too low, in a true metal by some tenths of an eV.", "The lowest plasmon is taken as the first energy at which ε₁ rises through zero with an ε₂ under 2, or under 5 if that zero is sharp."], "structure": {"cell": {"a": 4.228, "b": 12.676, "c": 5.974}, "sites": [["Pd", "4k", 0, 0, 0.2539], ["Pd", "8n", 0, 0.3353, 0.25], ["Cu", "2b", 0.5, 0, 0], ["Cu", "4i", 0, 0.1671, 0], ["Cu", "4j", 0, 0.1711, 0.5], ["Ga", "2c", 0.5, 0, 0.5]], "relaxed_in": "r²SCAN", "starting_structure": "a calculated one from the Open Quantum Materials Database"}, "values": {"unscreened_plasma_energy_of_free_electrons_eV": 5.46, "least_unscreened_plasma_energy_over_polarisations_eV": 5.38, "polarisation_of_plasmon_and_onset": "none, as they are those of the mean ε", "lowest_plasmon_eV": null, "interband_onset_eV": null, "reflectance_percent": {"450 nm": 55, "550 nm": 61, "633 nm": 65, "650 nm": 65}, "permittivity_at_633_nm": {"ε1": -9.8, "ε2": 20}, "interband_ε2": {"0.5 eV": 29, "0.75 eV": 22, "1 eV": 33, "1.25 eV": 33, "1.5 eV": 30, "2 eV": 18, "3 eV": 9.6, "5 eV": 5.2}, "plasmonic_quality_−ε1/ε2_at_633_nm": 0.5, "colour_CIELAB": {"L*": 82, "a*": 1, "b*": 6, "C*": 6}, "sunlight_absorbed_by_an_opaque_piece_percent": 36, "daylight_through_a_10_nm_film_percent": 26, "width_of_hyperbolic_range_eV": 0.0, "absorption_of_a_small_sphere_in_water_um2_per_um3": {"400 to 700 nm": 20, "700 to 1350 nm": 4.6}, "mean_interband_ε2_from_800_to_2500_nm": 29}, "ground_state": {"method": "r²SCAN", "program": "dft", "energy_above_hull_meV_per_atom": 0, "magnetic_order": "none"}, "notes_on_the_results": {"notes": ["The free electrons' plasma energy is 5.46 eV (5.4 along a, 5.4 along b and 5.6 along c). The mean ε₁ first rises through zero at 4.99 eV, but with an ε₂ of 5.2 that is too damped to count as a plasmon. The mean ε has no plasmon up to 24 eV.", "Up to 8 eV, the mean ε₂ of the transitions between bands has a local peak of 34 at 1.2 eV. It is already over 1 at 0.3 eV, the lowest energy that is looked at, so no onset is given.", "The absorption of a small sphere of it in water has no strong, clear peak between 0.5 and 5 eV, but rises to 70 μm² per μm³ by 5 eV. The sphere's plasmon needs ε₁ near −3.5 and a small ε₂.", "From 6.76 eV to 7.01 eV, ε₁ is negative for one polarisation and positive for another, and that is the widest of several such stretches. But to count as hyperbolic it has to be larger in size than ε₂ in both, and no such range is 0.05 eV wide. Within that stretch it comes nearest at 6.93 eV, where ε is 0.02 + 3.5i along a, −0.04 + 3.4i along b and 0.04 + 3.2i along c."]}, "run_times": {"this_property": ["r²SCAN single point with independent-particle optics (12 atoms, 420 k-points, 210-point k-mesh for the optics, 191 bands, k·p interpolation between the k-points): 4.0 min on 4 vCPUs (AMD EPYC)."]}}